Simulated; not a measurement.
{"formula": "Rb2MgH2F2", "space_group": "I4/mmm", "property": "effective masses", "method": {"name": "r²SCAN without spin–orbit coupling or phonons, as the bare bands' conductivity masses, averaged over each edge's carriers at 300 K", "program": "The DFT code and BoltzTraP2 26.3.1", "known_error": "In our tests against HSE06 with spin–orbit coupling, r²SCAN's mean masses were 8% off for the electrons of 12 semiconductors and 13% off for the holes of nine, which were mostly too light."}, "notes": ["A carrier's mass is the harmonic mean over directions.", "The distance to the next band is the least at one k-point, among the states within 0.1 eV of the edge.", "Values are capped at 50 mₑ. A heavier mass is only rough, and the interpolation's noise can make it far too light.", "Coordinates of k are in the reciprocal axes of the conventional cell.", "The remaining notes are on the crystal's structure and ground state.", "The gap in r²SCAN is typically 20 to 30% too narrow, by our tests."], "values": {"electron_mass_mₑ": 0.5, "electron_masses_by_direction_mₑ": {"in the ab plane": 0.53, "along c": 0.46}, "electron_density_of_states_mass_mₑ": 0.5, "effective_density_of_conduction_states_at_300_K_per_cm3": 8.8e+18, "conduction_bottom_at": "zone-boundary point k = (0, 0, 1)", "distance_to_the_next_conduction_band_eV": 1.9, "hole_mass_mₑ": 1.6, "hole_masses_by_direction_mₑ": {"in the ab plane": 1.1, "along c": "over 50"}, "hole_density_of_states_mass_mₑ": 2.9, "effective_density_of_valence_states_at_300_K_per_cm3": 1.2e+20, "valence_top_at": "Γ", "distance_to_the_next_valence_band_eV": 2.26}, "structure": {"cell": {"a": 4.058, "c": 13.879}, "sites": [["Rb", "4e", 0, 0, 0.3503], ["Mg", "2a", 0, 0, 0], ["H", "4c", 0, 0.5, 0], ["F", "4e", 0, 0, 0.1445]], "relaxed_in": "r²SCAN", "starting_structure": "a calculated one, made by putting other elements into a structure from the Materials Project or the Crystallography Open Database and relaxing it with the learned potential PET-OMat"}, "ground_state": {"method": "r²SCAN", "program": "dft", "energy_above_hull_meV_per_atom": 21, "magnetic_order": "none"}, "notes_on_the_results": {"notes": ["Holes, whose edge lies at Γ: 1.09 mₑ in the ab plane and 100 along c, with a harmonic mean of 1.62. Their density-of-states mass, with all bands and valleys, is 2.87 mₑ. At the edge's own wavevector, the next band lies 2.89 eV lower. Among the states within 0.1 eV of the edge, that vertical distance falls to about 2.26 eV."]}, "run_times": {"this_property": ["r²SCAN single point with band energies, 4 runs (7 atoms, 72 k-points): from 5 s (bands at 3 k-points) to 9 s (bands at 130 k-points) on 4 vCPUs, summing to 28 s.", "r²SCAN single point with band energies, 2 runs (7 atoms, 72 k-points, bands at 320 k-points): 4 to 6 s each on 16 vCPUs (Intel Xeon).", "BoltzTraP2, band interpolation and Boltzmann transport (7 atoms, 2 bands, 263 irreducible k-points): 11 s on 4 vCPUs (AMD EPYC).", "Together these used 5.3 vCPU-minutes."]}}